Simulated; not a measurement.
{"formula": "Cu2Ag7", "space_group": "I4/mmm", "property": "Bader charges", "method": {"name": "r²SCAN, with Bader's analysis of the density", "program": "our DFT code", "known_error": "In our tests on over 100 crystals, our DFT code's and VASP's mean charges of an element differed by 0.01 e in the median, and by about 0.3 e at most, in perchlorates, where our DFT code's match a calculation with all the electrons."}, "notes": ["Sites are numbered by element in the order of the structure's list, and are given only where an element's atoms differ by 0.05 e or more.", "A Bader charge is not an oxidation state: in a salt it's usually smaller, and in an alloy it also counts how the atoms share the space.", "Our own script averages the atoms' charges, and gives any maximum of the density on a bond between two like atoms of a non-metal or metalloid to those atoms.", "Electrons between the atoms, as in an electride, count as an atom's unless the density has a maximum there."], "values": {"mean_charges_e": {"Cu": 0.05, "Ag": -0.01}, "charges_of_unlike_sites_e": {"Ag1": 0.0, "Ag2": 0.0, "Ag3": -0.05, "Ag4": 0.0}, "mean_basin_volumes_Å3": {"Cu": 12.2, "Ag": 17.1}}, "structure": {"cell": {"a": 2.896, "c": 34.328}, "sites": [["Cu", "4e", 0, 0, 0.2303], ["Ag", "2a", 0, 0, 0], ["Ag", "4e", 0, 0, 0.1196], ["Ag", "4e", 0, 0, 0.3203], ["Ag", "4e", 0, 0, 0.4402]], "relaxed_in": "r²SCAN", "starting_structure": "a calculated one from the Open Quantum Materials Database"}, "ground_state": {"method": "r²SCAN", "program": "our DFT code", "energy_above_hull_meV_per_atom": 35, "magnetic_order": "none"}, "run_times": {"this_property": ["Our DFT code, r²SCAN single point with Bader charges (9 atoms, 576 k-points): 40 s on 4 vCPUs (Intel Xeon)."]}}